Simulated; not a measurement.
{"formula": "Sc4RuCu2Zn", "space_group": "R-3m", "property": "plasma frequency and Fermi velocity", "method": {"name": "r²SCAN", "program": "The DFT code and BoltzTraP2 26.3.1", "known_error": "In our tests on 28 metals, its plasma frequencies missed the measured ones by 13% in the median and were mostly too high, most of all in the magnets Fe and FeSn, at 1.7 and 2.6 times the measured."}, "notes": ["BoltzTraP2 interpolated the bands from 1030 irreducible k-points. The sums over the Fermi surface are at 300 K, without spin–orbit coupling. The plasma frequency is Drude's, unscreened. All electrons are taken to have one mean free path λ, which isn't calculated. Correlations that make electrons heavier are left out."], "values": {"plasma_frequency_eV": 4.12, "rms_fermi_velocity_1e5_m_per_s": 4.27, "resistivity_times_mean_free_path_1e-16_ohm_m2": 13.3, "lowest_plasma_frequency_eV": 3.95, "highest_plasma_frequency_eV": 4.2, "resistivity_times_mean_free_path_along_best_axis_1e-16_ohm_m2": 12.7, "resistivity_times_mean_free_path_along_worst_axis_1e-16_ohm_m2": 14.5}, "structure": {"cell": {"a": 4.594, "c": 22.535}, "sites": [["Sc", "6c", 0, 0, 0.1209], ["Sc", "6c", 0, 0, 0.3717], ["Ru", "3a", 0, 0, 0], ["Cu", "6c", 0, 0, 0.2491], ["Zn", "3b", 0, 0, 0.5]], "relaxed_in": "r²SCAN", "starting_structure": "a calculated one from the Alexandria database"}, "ground_state": {"method": "r²SCAN", "program": "dft", "energy_above_hull_meV_per_atom": 6, "magnetic_order": "none"}, "notes_on_the_results": {"notes": ["The plasma frequency is 4.20 eV in the ab plane and 3.95 along c, with a root mean square of 4.12. On their own k-mesh, these sums have 0.61 states per eV and atom at the Fermi level.", "The resistivity times λ is 12.7 × 10⁻¹⁶ Ω m² in the ab plane and 14.5 along c, with a harmonic mean of 13.3."]}, "run_times": {"this_property": ["r²SCAN single point with band energies, 2 runs (8 atoms, 392 k-points): 16 s (bands at 58 k-points) and 24 s (bands at 144 k-points) on 4 vCPUs (AMD EPYC).", "r²SCAN single point with band energies, 5 runs (8 atoms, 392 k-points): from 12 s (bands at 396 k-points) to 20 s (bands at 1,030 k-points) on 16 vCPUs (AMD EPYC), summing to 71 s.", "BoltzTraP2, band interpolation and Boltzmann transport, 4 runs (8 atoms, 5 bands): from 4 s (144 irreducible k-points) to 9 s (1,030 irreducible k-points) on 4 vCPUs (AMD EPYC), summing to 24 s.", "Together these used 23 vCPU-minutes."]}}